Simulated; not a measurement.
{"series": "XPS lines: the N vacancy in a stack of SiO₂ on Si₃N₄, by its depth at interface 1, Si₃N₄ under SiO₂", "what_changes": "its depth. The atom with the hole differs too, as each member says", "about": "These values are gathered from the members' own records, and the series may have further members that aren't given here. A pair of members is compared in the methods that have both. The methods disagree on it if two put it in opposite orders, each by more than any stated margin, and it's otherwise too close to tell if one is within that margin. Signs are counted likewise. A percentage is null where the mean size is within the margin. Agreement between methods doesn't show that they're right.", "quantities": [{"quantity": "the change that the defect makes in an atom's N 1s binding energy, in eV, with the defect in charge +1", "methods_and_checks": ["XPS binding energies by ΔSCF in VASP 6.6.1, with plane waves to 420 eV and PAW potentials, in the screened hybrid HSE06, the meta-GGA r²SCAN and the GGA PBEsol, each self-consistent. A binding energy is the total energy with one core electron taken from one atom, less the ground state's, with the atoms held. The valence electrons relax about the hole. The hole is spherical and has no spin, and the other core electrons are frozen, so there are no multiplets, spin–orbit splittings, satellites or widths. The structures were relaxed beforehand in our DFT code's HSE06. The runs have the one k-point (¼, ¼, ¼). The electron leaves the cell, and the hole's periodic images are removed by this study's own solution of Komsa and Pasquarello's model, with the layers' calculated optical permittivities. That leaves a lone hole at its nearest interface, with the thick layer on each side going on for ever, and with any layer of under 8.5 Å between them as it is. No layer has free carriers. The defect has the lowest form that a search found near its site, from starts that were built by rule or proposed by learned potentials. It's named as it was built, and its bonds show what it became. Only a few of the added and near atoms have a hole. Most near ones were picked for a bond to an added atom or for the largest change of their potential in our DFT code, so they aren't typical. Each charge has the spin that a search for lower electronic states found in our DFT code, and keeps it with the hole. Of the charges that stayed at the defect, those given are up to three that HSE06 has lowest as the Fermi level crosses the gap of amorphous Si₃N₄, with the one at its top, and the neutral one of a bare O vacancy. None under −4 was tried, and those over +4 only for some impurities and added protons. The defect's own images are removed by that model too, with static permittivities, and its cell is lined up with the clean stack at the far atoms. Each binding energy is calculated as a difference from the same line in a gas, and put on an absolute scale by the measured N 1s at 405.56 eV in NH₃ (as given in Huang, J. Chem. Theory Comput., 20, 7990, 2024). A shift uses no measured value. The valence edge of amorphous Si₃N₄ is its bulk's, at the layer's middle in the clean stack, in each functional's own bands, and a crystal's includes spin–orbit coupling. Its distance from this cell's last filled level is our DFT code's, with r²SCAN's for PBEsol. A measurement from the Fermi level is higher by that level's height over the edge. Against measurements, this study's HSE06 values (r²SCAN's at metals) were off on average by 0.32 eV (28.4%) in 55 shifts of atoms at interfaces or defects (with the right sign in 50 of the 51 of 0.3 eV or more), 0.33 eV (12.1%) in 16 shifts between layers (with the right sign in 16 of the 16 of 0.3 eV or more) and 0.42 eV (42% of a typical shift of 1 eV) in 38 lines counted from another element's or from a metal's Fermi level. Our marks are 25% with nine right signs in ten for each of the first two groups, and 0.5 eV for the third. By those, the first misses. Without GeO₂'s values, whose miss led us to change Ge's PAW file, the first group was 0.29 eV (26.6%) off, and the first misses. 49 more measured values have no calculated one. A measured peak's assignment to a bonding is itself often inferred, and some were measured on another shell, as Ga's and Ge's 3d. As a test of the frozen core, HSE06's shifts between gas molecules were set against all-electron ΔSCF in PySCF: N 1s was, on average over 5 shifts, 0.07 eV (2%) off. Each value is one atom's, in one small model, and atoms of one bonding differ by a few tenths of an eV in a glass. The core is frozen but for the hole."], "members": [{"member": "a vacancy of N (built at N2), 5.8 Å into the amorphous Si₃N₄ from interface 1: N44, 3.1 Å from the defect's centre, with bonds to three Si", "note": "With the defect in charge +1, Si131 lies 2.0 Å from its own site in the clean stack. ", "HSE06": 0.04, "r²SCAN": 0.05, "PBEsol": 0.06}, {"member": "a vacancy of N (built at N2), 5.8 Å into the amorphous Si₃N₄ from interface 1: N80, 4.8 Å from the defect's centre, with bonds to three Si and one H", "note": "With the defect in charge +1, Si131 lies 2.0 Å from its own site in the clean stack. ", "HSE06": 2.23, "r²SCAN": 2.17, "PBEsol": 2.06}, {"member": "a vacancy of N (built at N35), 4.6 Å into the amorphous Si₃N₄ from interface 1: N63, 2.8 Å from the defect's centre, with bonds to three Si", "HSE06": 0.15, "r²SCAN": 0.14, "PBEsol": 0.14}], "agreement": {"margin": 0.1, "all methods": {"on_each_member's_sign": {"agree": 2, "disagree": 0, "too_close_to_tell": 1}, "on_each_pair's_order": {"agree": 2, "disagree": 0, "too_close_to_tell": 1}}, "r²SCAN against HSE06": {"on_each_member's_sign": {"agree": 2, "disagree": 0, "too_close_to_tell": 1}, "on_each_pair's_order": {"agree": 2, "disagree": 0, "too_close_to_tell": 1}, "mean_difference": -0.02, "mean_absolute_difference_as_percent_of_the_mean_size": 3.3, "mean_absolute_difference_in_changes_between_members_as_percent_of_their_mean_size": 3.2}, "PBEsol against HSE06": {"on_each_member's_sign": {"agree": 2, "disagree": 0, "too_close_to_tell": 1}, "on_each_pair's_order": {"agree": 2, "disagree": 0, "too_close_to_tell": 1}, "mean_difference": -0.0533, "mean_absolute_difference_as_percent_of_the_mean_size": 8.3, "mean_absolute_difference_in_changes_between_members_as_percent_of_their_mean_size": 8.7}}}, {"quantity": "the change that the defect makes in an atom's N 1s binding energy, in eV, with the defect in charge −3", "methods_and_checks": ["XPS binding energies by ΔSCF in VASP 6.6.1, with plane waves to 420 eV and PAW potentials, in the screened hybrid HSE06, the meta-GGA r²SCAN and the GGA PBEsol, each self-consistent. A binding energy is the total energy with one core electron taken from one atom, less the ground state's, with the atoms held. The valence electrons relax about the hole. The hole is spherical and has no spin, and the other core electrons are frozen, so there are no multiplets, spin–orbit splittings, satellites or widths. The structures were relaxed beforehand in our DFT code's HSE06. The runs have the one k-point (¼, ¼, ¼). The electron leaves the cell, and the hole's periodic images are removed by this study's own solution of Komsa and Pasquarello's model, with the layers' calculated optical permittivities. That leaves a lone hole at its nearest interface, with the thick layer on each side going on for ever, and with any layer of under 8.5 Å between them as it is. No layer has free carriers. The defect has the lowest form that a search found near its site, from starts that were built by rule or proposed by learned potentials. It's named as it was built, and its bonds show what it became. Only a few of the added and near atoms have a hole. Most near ones were picked for a bond to an added atom or for the largest change of their potential in our DFT code, so they aren't typical. Each charge has the spin that a search for lower electronic states found in our DFT code, and keeps it with the hole. Of the charges that stayed at the defect, those given are up to three that HSE06 has lowest as the Fermi level crosses the gap of amorphous Si₃N₄, with the one at its top, and the neutral one of a bare O vacancy. None under −4 was tried, and those over +4 only for some impurities and added protons. The defect's own images are removed by that model too, with static permittivities, and its cell is lined up with the clean stack at the far atoms. Each binding energy is calculated as a difference from the same line in a gas, and put on an absolute scale by the measured N 1s at 405.56 eV in NH₃ (as given in Huang, J. Chem. Theory Comput., 20, 7990, 2024). A shift uses no measured value. The valence edge of amorphous Si₃N₄ is its bulk's, at the layer's middle in the clean stack, in each functional's own bands, and a crystal's includes spin–orbit coupling. Its distance from this cell's last filled level is our DFT code's, with r²SCAN's for PBEsol. A measurement from the Fermi level is higher by that level's height over the edge. Against measurements, this study's HSE06 values (r²SCAN's at metals) were off on average by 0.32 eV (28.4%) in 55 shifts of atoms at interfaces or defects (with the right sign in 50 of the 51 of 0.3 eV or more), 0.33 eV (12.1%) in 16 shifts between layers (with the right sign in 16 of the 16 of 0.3 eV or more) and 0.42 eV (42% of a typical shift of 1 eV) in 38 lines counted from another element's or from a metal's Fermi level. Our marks are 25% with nine right signs in ten for each of the first two groups, and 0.5 eV for the third. By those, the first misses. Without GeO₂'s values, whose miss led us to change Ge's PAW file, the first group was 0.29 eV (26.6%) off, and the first misses. 49 more measured values have no calculated one. A measured peak's assignment to a bonding is itself often inferred, and some were measured on another shell, as Ga's and Ge's 3d. As a test of the frozen core, HSE06's shifts between gas molecules were set against all-electron ΔSCF in PySCF: N 1s was, on average over 5 shifts, 0.07 eV (2%) off. Each value is one atom's, in one small model, and atoms of one bonding differ by a few tenths of an eV in a glass. The core is frozen but for the hole."], "members": [{"member": "a vacancy of N (built at N2), 5.8 Å into the amorphous Si₃N₄ from interface 1: N44, 3.4 Å from the defect's centre, with bonds to three Si", "note": "With the defect in charge −3, some of its carriers may lie in one of the stack's own traps, and not on the defect; Si131 lies 2.0 Å from its own site in the clean stack. Going by the potential at this atom in our DFT code's HSE06, a cell of twice the area would add -0.12 eV to its line."}, {"member": "a vacancy of N (built at N2), 5.8 Å into the amorphous Si₃N₄ from interface 1: N80, 5.1 Å from the defect's centre, with bonds to two Si and one H", "note": "With the defect in charge −3, some of its carriers may lie in one of the stack's own traps, and not on the defect; Si131 lies 2.0 Å from its own site in the clean stack. ", "PBEsol": -0.7}, {"member": "a vacancy of N (built at N35), 4.6 Å into the amorphous Si₃N₄ from interface 1: N63, 2.4 Å from the defect's centre, with bonds to four Si", "note": "With the defect in charge −3, Si185 lies 1.8 Å from its own site in the clean stack.", "HSE06": -0.95, "r²SCAN": -0.93, "PBEsol": -0.87}]}, {"quantity": "the change that the defect makes in an atom's N 1s binding energy, in eV, with the defect in charge −1", "methods_and_checks": ["XPS binding energies by ΔSCF in VASP 6.6.1, with plane waves to 420 eV and PAW potentials, in the screened hybrid HSE06, the meta-GGA r²SCAN and the GGA PBEsol, each self-consistent. A binding energy is the total energy with one core electron taken from one atom, less the ground state's, with the atoms held. The valence electrons relax about the hole. The hole is spherical and has no spin, and the other core electrons are frozen, so there are no multiplets, spin–orbit splittings, satellites or widths. The structures were relaxed beforehand in our DFT code's HSE06. The runs have the one k-point (¼, ¼, ¼). The electron leaves the cell, and the hole's periodic images are removed by this study's own solution of Komsa and Pasquarello's model, with the layers' calculated optical permittivities. That leaves a lone hole at its nearest interface, with the thick layer on each side going on for ever, and with any layer of under 8.5 Å between them as it is. No layer has free carriers. The defect has the lowest form that a search found near its site, from starts that were built by rule or proposed by learned potentials. It's named as it was built, and its bonds show what it became. Only a few of the added and near atoms have a hole. Most near ones were picked for a bond to an added atom or for the largest change of their potential in our DFT code, so they aren't typical. Each charge has the spin that a search for lower electronic states found in our DFT code, and keeps it with the hole. Of the charges that stayed at the defect, those given are up to three that HSE06 has lowest as the Fermi level crosses the gap of amorphous Si₃N₄, with the one at its top, and the neutral one of a bare O vacancy. None under −4 was tried, and those over +4 only for some impurities and added protons. The defect's own images are removed by that model too, with static permittivities, and its cell is lined up with the clean stack at the far atoms. Each binding energy is calculated as a difference from the same line in a gas, and put on an absolute scale by the measured N 1s at 405.56 eV in NH₃ (as given in Huang, J. Chem. Theory Comput., 20, 7990, 2024). A shift uses no measured value. The valence edge of amorphous Si₃N₄ is its bulk's, at the layer's middle in the clean stack, in each functional's own bands, and a crystal's includes spin–orbit coupling. Its distance from this cell's last filled level is our DFT code's, with r²SCAN's for PBEsol. A measurement from the Fermi level is higher by that level's height over the edge. Against measurements, this study's HSE06 values (r²SCAN's at metals) were off on average by 0.32 eV (28.4%) in 55 shifts of atoms at interfaces or defects (with the right sign in 50 of the 51 of 0.3 eV or more), 0.33 eV (12.1%) in 16 shifts between layers (with the right sign in 16 of the 16 of 0.3 eV or more) and 0.42 eV (42% of a typical shift of 1 eV) in 38 lines counted from another element's or from a metal's Fermi level. Our marks are 25% with nine right signs in ten for each of the first two groups, and 0.5 eV for the third. By those, the first misses. Without GeO₂'s values, whose miss led us to change Ge's PAW file, the first group was 0.29 eV (26.6%) off, and the first misses. 49 more measured values have no calculated one. A measured peak's assignment to a bonding is itself often inferred, and some were measured on another shell, as Ga's and Ge's 3d. As a test of the frozen core, HSE06's shifts between gas molecules were set against all-electron ΔSCF in PySCF: N 1s was, on average over 5 shifts, 0.07 eV (2%) off. Each value is one atom's, in one small model, and atoms of one bonding differ by a few tenths of an eV in a glass. The core is frozen but for the hole."], "members": [{"member": "a vacancy of N (built at N2), 5.8 Å into the amorphous Si₃N₄ from interface 1: N44, 3.5 Å from the defect's centre, with bonds to two Si", "HSE06": -2.78, "r²SCAN": -2.73, "PBEsol": -2.59}, {"member": "a vacancy of N (built at N2), 5.8 Å into the amorphous Si₃N₄ from interface 1: N80, 5.1 Å from the defect's centre, with bonds to two Si and one H", "HSE06": -0.16, "r²SCAN": -0.17, "PBEsol": -0.17}, {"member": "a vacancy of N (built at N35), 4.6 Å into the amorphous Si₃N₄ from interface 1: N63, 2.9 Å from the defect's centre, with bonds to three Si", "HSE06": -0.42, "r²SCAN": -0.42, "PBEsol": -0.39}], "agreement": {"margin": 0.1, "all methods": {"on_each_member's_sign": {"agree": 3, "disagree": 0}, "on_each_pair's_order": {"agree": 3, "disagree": 0}}, "r²SCAN against HSE06": {"on_each_member's_sign": {"agree": 3, "disagree": 0}, "on_each_pair's_order": {"agree": 3, "disagree": 0}, "mean_difference": 0.0133, "mean_absolute_difference_as_percent_of_the_mean_size": 1.8, "mean_absolute_difference_in_changes_between_members_as_percent_of_their_mean_size": 2.3}, "PBEsol against HSE06": {"on_each_member's_sign": {"agree": 3, "disagree": 0}, "on_each_pair's_order": {"agree": 3, "disagree": 0}, "mean_difference": 0.07, "mean_absolute_difference_as_percent_of_the_mean_size": 6.8, "mean_absolute_difference_in_changes_between_members_as_percent_of_their_mean_size": 7.6}}}, {"quantity": "the change that the defect makes in an atom's Si 2p binding energy, in eV, with the defect in charge −1", "methods_and_checks": ["XPS binding energies by ΔSCF in VASP 6.6.1, with plane waves to 420 eV and PAW potentials, in the screened hybrid HSE06, the meta-GGA r²SCAN and the GGA PBEsol, each self-consistent. A binding energy is the total energy with one core electron taken from one atom, less the ground state's, with the atoms held. The valence electrons relax about the hole. The hole is spherical and has no spin, and the other core electrons are frozen, so there are no multiplets, spin–orbit splittings, satellites or widths. The structures were relaxed beforehand in our DFT code's HSE06. The runs have the one k-point (¼, ¼, ¼). The electron leaves the cell, and the hole's periodic images are removed by this study's own solution of Komsa and Pasquarello's model, with the layers' calculated optical permittivities. That leaves a lone hole at its nearest interface, with the thick layer on each side going on for ever, and with any layer of under 8.5 Å between them as it is. No layer has free carriers. The defect has the lowest form that a search found near its site, from starts that were built by rule or proposed by learned potentials. It's named as it was built, and its bonds show what it became. Only a few of the added and near atoms have a hole. Most near ones were picked for a bond to an added atom or for the largest change of their potential in our DFT code, so they aren't typical. Each charge has the spin that a search for lower electronic states found in our DFT code, and keeps it with the hole. Of the charges that stayed at the defect, those given are up to three that HSE06 has lowest as the Fermi level crosses the gap of amorphous Si₃N₄, with the one at its top, and the neutral one of a bare O vacancy. None under −4 was tried, and those over +4 only for some impurities and added protons. The defect's own images are removed by that model too, with static permittivities, and its cell is lined up with the clean stack at the far atoms. Each binding energy is calculated as a difference from the same line in a gas, and put on an absolute scale by the measured Si 2p at 107.3 eV in SiH₄ (as given in Ozaki, arXiv:1607.05544, 2016). A shift uses no measured value. The valence edge of amorphous Si₃N₄ is its bulk's, at the layer's middle in the clean stack, in each functional's own bands, and a crystal's includes spin–orbit coupling. Its distance from this cell's last filled level is our DFT code's, with r²SCAN's for PBEsol. A measurement from the Fermi level is higher by that level's height over the edge. Against measurements, this study's HSE06 values (r²SCAN's at metals) were off on average by 0.32 eV (28.4%) in 55 shifts of atoms at interfaces or defects (with the right sign in 50 of the 51 of 0.3 eV or more), 0.33 eV (12.1%) in 16 shifts between layers (with the right sign in 16 of the 16 of 0.3 eV or more) and 0.42 eV (42% of a typical shift of 1 eV) in 38 lines counted from another element's or from a metal's Fermi level. Our marks are 25% with nine right signs in ten for each of the first two groups, and 0.5 eV for the third. By those, the first misses. Without GeO₂'s values, whose miss led us to change Ge's PAW file, the first group was 0.29 eV (26.6%) off, and the first misses. 49 more measured values have no calculated one. A measured peak's assignment to a bonding is itself often inferred, and some were measured on another shell, as Ga's and Ge's 3d. Of the shifts in the first two groups, Si's 36 were 0.20 eV (10.8%) off. As a test of the frozen core, HSE06's shifts between gas molecules were set against all-electron ΔSCF in PySCF: Si 2p was, on average over 5 shifts, 0.26 eV (12%) too large. Each value is one atom's, in one small model, and atoms of one bonding differ by a few tenths of an eV in a glass. The core is frozen but for the hole."], "members": [{"member": "a vacancy of N (built at N2), 5.8 Å into the amorphous Si₃N₄ from interface 1: Si131, 1.8 Å from the defect's centre, with bonds to three N and one Si", "HSE06": -1.46, "r²SCAN": -1.48, "PBEsol": -1.36}, {"member": "a vacancy of N (built at N35), 4.6 Å into the amorphous Si₃N₄ from interface 1: Si131, 3.1 Å from the defect's centre, with bonds to four N", "HSE06": -0.61, "r²SCAN": -0.6, "PBEsol": -0.57}, {"member": "a vacancy of N (built at N35), 4.6 Å into the amorphous Si₃N₄ from interface 1: Si185, 1.6 Å from the defect's centre, with bonds to three N and one Si", "HSE06": -1.15, "r²SCAN": -1.21, "PBEsol": -1.1}], "agreement": {"margin": 0.1, "all methods": {"on_each_member's_sign": {"agree": 3, "disagree": 0}, "on_each_pair's_order": {"agree": 3, "disagree": 0}}, "r²SCAN against HSE06": {"on_each_member's_sign": {"agree": 3, "disagree": 0}, "on_each_pair's_order": {"agree": 3, "disagree": 0}, "mean_difference": -0.0233, "mean_absolute_difference_as_percent_of_the_mean_size": 2.8, "mean_absolute_difference_in_changes_between_members_as_percent_of_their_mean_size": 8.2}, "PBEsol against HSE06": {"on_each_member's_sign": {"agree": 3, "disagree": 0}, "on_each_pair's_order": {"agree": 3, "disagree": 0}, "mean_difference": 0.0633, "mean_absolute_difference_as_percent_of_the_mean_size": 5.9, "mean_absolute_difference_in_changes_between_members_as_percent_of_their_mean_size": 7.1}}}, {"quantity": "the change that the defect makes in an atom's Si 2p binding energy, in eV, with the defect in charge +1", "methods_and_checks": ["XPS binding energies by ΔSCF in VASP 6.6.1, with plane waves to 420 eV and PAW potentials, in the screened hybrid HSE06, the meta-GGA r²SCAN and the GGA PBEsol, each self-consistent. A binding energy is the total energy with one core electron taken from one atom, less the ground state's, with the atoms held. The valence electrons relax about the hole. The hole is spherical and has no spin, and the other core electrons are frozen, so there are no multiplets, spin–orbit splittings, satellites or widths. The structures were relaxed beforehand in our DFT code's HSE06. The runs have the one k-point (¼, ¼, ¼). The electron leaves the cell, and the hole's periodic images are removed by this study's own solution of Komsa and Pasquarello's model, with the layers' calculated optical permittivities. That leaves a lone hole at its nearest interface, with the thick layer on each side going on for ever, and with any layer of under 8.5 Å between them as it is. No layer has free carriers. The defect has the lowest form that a search found near its site, from starts that were built by rule or proposed by learned potentials. It's named as it was built, and its bonds show what it became. Only a few of the added and near atoms have a hole. Most near ones were picked for a bond to an added atom or for the largest change of their potential in our DFT code, so they aren't typical. Each charge has the spin that a search for lower electronic states found in our DFT code, and keeps it with the hole. Of the charges that stayed at the defect, those given are up to three that HSE06 has lowest as the Fermi level crosses the gap of amorphous Si₃N₄, with the one at its top, and the neutral one of a bare O vacancy. None under −4 was tried, and those over +4 only for some impurities and added protons. The defect's own images are removed by that model too, with static permittivities, and its cell is lined up with the clean stack at the far atoms. Each binding energy is calculated as a difference from the same line in a gas, and put on an absolute scale by the measured Si 2p at 107.3 eV in SiH₄ (as given in Ozaki, arXiv:1607.05544, 2016). A shift uses no measured value. The valence edge of amorphous Si₃N₄ is its bulk's, at the layer's middle in the clean stack, in each functional's own bands, and a crystal's includes spin–orbit coupling. Its distance from this cell's last filled level is our DFT code's, with r²SCAN's for PBEsol. A measurement from the Fermi level is higher by that level's height over the edge. Against measurements, this study's HSE06 values (r²SCAN's at metals) were off on average by 0.32 eV (28.4%) in 55 shifts of atoms at interfaces or defects (with the right sign in 50 of the 51 of 0.3 eV or more), 0.33 eV (12.1%) in 16 shifts between layers (with the right sign in 16 of the 16 of 0.3 eV or more) and 0.42 eV (42% of a typical shift of 1 eV) in 38 lines counted from another element's or from a metal's Fermi level. Our marks are 25% with nine right signs in ten for each of the first two groups, and 0.5 eV for the third. By those, the first misses. Without GeO₂'s values, whose miss led us to change Ge's PAW file, the first group was 0.29 eV (26.6%) off, and the first misses. 49 more measured values have no calculated one. A measured peak's assignment to a bonding is itself often inferred, and some were measured on another shell, as Ga's and Ge's 3d. Of the shifts in the first two groups, Si's 36 were 0.20 eV (10.8%) off. As a test of the frozen core, HSE06's shifts between gas molecules were set against all-electron ΔSCF in PySCF: Si 2p was, on average over 5 shifts, 0.26 eV (12%) too large. Each value is one atom's, in one small model, and atoms of one bonding differ by a few tenths of an eV in a glass. The core is frozen but for the hole."], "members": [{"member": "a vacancy of N (built at N2), 5.8 Å into the amorphous Si₃N₄ from interface 1: Si131, 2.9 Å from the defect's centre, with bonds to four N", "note": "With the defect in charge +1, Si131 lies 2.0 Å from its own site in the clean stack. ", "HSE06": 0.76, "PBEsol": 0.64}, {"member": "a vacancy of N (built at N35), 4.6 Å into the amorphous Si₃N₄ from interface 1: Si131, 3.1 Å from the defect's centre, with bonds to four N", "note": "Going by the potential at this atom in our DFT code's HSE06, a cell of twice the area would add +0.11 eV to its line.", "HSE06": 0.03, "r²SCAN": 0.03, "PBEsol": 0.02}, {"member": "a vacancy of N (built at N35), 4.6 Å into the amorphous Si₃N₄ from interface 1: Si185, 1.6 Å from the defect's centre, with bonds to three N and one Si", "HSE06": -0.08, "r²SCAN": -0.14, "PBEsol": -0.09}]}, {"quantity": "the change that the defect makes in an atom's Si 2p binding energy, in eV, with the defect in charge −3", "methods_and_checks": ["XPS binding energies by ΔSCF in VASP 6.6.1, with plane waves to 420 eV and PAW potentials, in the screened hybrid HSE06, the meta-GGA r²SCAN and the GGA PBEsol, each self-consistent. A binding energy is the total energy with one core electron taken from one atom, less the ground state's, with the atoms held. The valence electrons relax about the hole. The hole is spherical and has no spin, and the other core electrons are frozen, so there are no multiplets, spin–orbit splittings, satellites or widths. The structures were relaxed beforehand in our DFT code's HSE06. The runs have the one k-point (¼, ¼, ¼). The electron leaves the cell, and the hole's periodic images are removed by this study's own solution of Komsa and Pasquarello's model, with the layers' calculated optical permittivities. That leaves a lone hole at its nearest interface, with the thick layer on each side going on for ever, and with any layer of under 8.5 Å between them as it is. No layer has free carriers. The defect has the lowest form that a search found near its site, from starts that were built by rule or proposed by learned potentials. It's named as it was built, and its bonds show what it became. Only a few of the added and near atoms have a hole. Most near ones were picked for a bond to an added atom or for the largest change of their potential in our DFT code, so they aren't typical. Each charge has the spin that a search for lower electronic states found in our DFT code, and keeps it with the hole. Of the charges that stayed at the defect, those given are up to three that HSE06 has lowest as the Fermi level crosses the gap of amorphous Si₃N₄, with the one at its top, and the neutral one of a bare O vacancy. None under −4 was tried, and those over +4 only for some impurities and added protons. The defect's own images are removed by that model too, with static permittivities, and its cell is lined up with the clean stack at the far atoms. Each binding energy is calculated as a difference from the same line in a gas, and put on an absolute scale by the measured Si 2p at 107.3 eV in SiH₄ (as given in Ozaki, arXiv:1607.05544, 2016). A shift uses no measured value. The valence edge of amorphous Si₃N₄ is its bulk's, at the layer's middle in the clean stack, in each functional's own bands, and a crystal's includes spin–orbit coupling. Its distance from this cell's last filled level is our DFT code's, with r²SCAN's for PBEsol. A measurement from the Fermi level is higher by that level's height over the edge. Against measurements, this study's HSE06 values (r²SCAN's at metals) were off on average by 0.32 eV (28.4%) in 55 shifts of atoms at interfaces or defects (with the right sign in 50 of the 51 of 0.3 eV or more), 0.33 eV (12.1%) in 16 shifts between layers (with the right sign in 16 of the 16 of 0.3 eV or more) and 0.42 eV (42% of a typical shift of 1 eV) in 38 lines counted from another element's or from a metal's Fermi level. Our marks are 25% with nine right signs in ten for each of the first two groups, and 0.5 eV for the third. By those, the first misses. Without GeO₂'s values, whose miss led us to change Ge's PAW file, the first group was 0.29 eV (26.6%) off, and the first misses. 49 more measured values have no calculated one. A measured peak's assignment to a bonding is itself often inferred, and some were measured on another shell, as Ga's and Ge's 3d. Of the shifts in the first two groups, Si's 36 were 0.20 eV (10.8%) off. As a test of the frozen core, HSE06's shifts between gas molecules were set against all-electron ΔSCF in PySCF: Si 2p was, on average over 5 shifts, 0.26 eV (12%) too large. Each value is one atom's, in one small model, and atoms of one bonding differ by a few tenths of an eV in a glass. The core is frozen but for the hole."], "members": [{"member": "a vacancy of N (built at N2), 5.8 Å into the amorphous Si₃N₄ from interface 1: Si131, 3.7 Å from the defect's centre, with bonds to three N", "note": "With the defect in charge −3, some of its carriers may lie in one of the stack's own traps, and not on the defect; Si131 lies 2.0 Å from its own site in the clean stack. "}, {"member": "a vacancy of N (built at N35), 4.6 Å into the amorphous Si₃N₄ from interface 1: Si131, 3.1 Å from the defect's centre, with bonds to four N", "note": "With the defect in charge −3, Si185 lies 1.8 Å from its own site in the clean stack.", "HSE06": -3.05, "r²SCAN": -2.99, "PBEsol": -2.83}, {"member": "a vacancy of N (built at N35), 4.6 Å into the amorphous Si₃N₄ from interface 1: Si185, 3.5 Å from the defect's centre, with bonds to three N", "note": "With the defect in charge −3, Si185 lies 1.8 Å from its own site in the clean stack. Going by the potential at this atom in our DFT code's HSE06, a cell of twice the area would add +0.16 eV to its line.", "HSE06": -3.25, "PBEsol": -3.0}]}]}